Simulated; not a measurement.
{"formula": "Al7C3N3", "space_group": "P6_3mc", "property": "surface energy and work function", "of": {"face": "(1 0 -1 0)", "termination": "Al4CN2, with Al6C4N2 at 0.93 Å beneath it as cut"}, "method": {"name": "r²SCAN on a slab", "program": "dft", "known_error": "In our r²SCAN tests, work functions were 0.2 eV too low on average and up to 0.7 (37 faces of 16 crystals), and five elements' mean surface energies within 21% of measurement; compounds' are untested."}, "notes": ["The surface stress is rough: in our test on one face of a metal, it went from 0.8 to 1.9 N/m with the mesh and the thickness.", "The cut breaks 7.8 Al–C (1.90 to 2.12 Å) and 5.8 Al–N (1.98 to 2.00 Å) bonds per nm², for the two new faces together.", "The slab is bare and stoichiometric. A learned potential (PET-OMat) chose its cut and starting positions, from which r²SCAN relaxed it. A reconstruction may have been missed, and no other thickness was tried."], "caution": "Some of these results are doubtful; see the notes after them.", "values": {"surface_energy_J_per_m2": 1.56, "work_function_eV": null, "tensile_surface_stress_averaged_over_directions_N_per_m": -0.1, "outer_atoms_move_out_from_slab_middle_A": {"Al": {"least": -0.38, "greatest": 0.11}, "C": 0.11, "N": {"least": -0.41, "greatest": -0.3}}}, "structure": {"cell": {"a": 3.232, "c": 31.858}, "sites": [["Al", "2a", 0, 0, 0], ["Al", "2a", 0, 0, 0.1302], ["Al", "2a", 0, 0, 0.2807], ["Al", "2b", "1/3", "2/3", 0.0726], ["Al", "2b", "1/3", "2/3", 0.2019], ["Al", "2b", "1/3", "2/3", 0.3589], ["Al", "2b", "1/3", "2/3", 0.9206], ["C", "2a", 0, 0, 0.0601], ["C", "2a", 0, 0, 0.3888], ["C", "2b", "1/3", "2/3", 0.1409], ["N", "2a", 0, 0, 0.2231], ["N", "2b", "1/3", "2/3", 0.3012], ["N", "2b", "1/3", "2/3", 0.9773]], "relaxed_in": "r²SCAN", "starting_structure": "a measured one from the Crystallography Open Database", "slab": {"atoms": 104, "thickness_A": 11.2, "surface_cell": {"a": 3.23, "b": 31.86, "gamma": 90.0}}}, "ground_state": {"method": "r²SCAN", "program": "dft", "energy_above_hull_meV_per_atom": 110, "magnetic_order": "none"}, "notes_on_the_results": {"notes": ["The crystal has next to no gap, but the slab has one of 0.38 eV, and its Fermi level is taken at the middle of that. So its levels are unreliable, and aren't given as values."]}, "run_times": {"this_property": ["The learned potential PET-OMat, first guess at the structure, which DFT may not use (26 atoms): 9 s on 4 vCPUs (Intel Xeon).", "The learned potential PET-OMat, screening and relaxations of candidate slabs, 4 runs: from 1.8 min (at most 112 atoms, 1 face) to 5.2 min (at most 200 atoms, 6 faces) on 16 vCPUs, summing to 11 min.", "r²SCAN relaxation in a fixed cell, 4 runs (cell with vacuum): from 31 s (26 atoms, 144 k-points, 4 steps) to 28 min (104 atoms, 24 k-points, 5 steps) on 16 vCPUs (AMD EPYC), summing to 66 min.", "r²SCAN single point, 7 runs: from 17 s (26 atoms, 289 k-points, cell with vacuum) to 6.8 min (104 atoms, 34 k-points, cell with vacuum) on 16 vCPUs (AMD EPYC), summing to 23 min.", "r²SCAN single point with band energies (104 atoms, 34 k-points, bands at 16 k-points, cell with vacuum): 9.9 min on 16 vCPUs (AMD EPYC).", "Together these used 29 vCPU-hours.", "These runs were for 4 cuts of its faces together."]}}